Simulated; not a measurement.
{"formula": "TiTaB2", "space_group": "Amm2", "property": "phonon-limited electrical resistivity", "method": {"name": "Harmonic phonons and their coupling to the electrons by linear response in r²SCAN, without spin–orbit coupling, and then the Boltzmann equation, whose result our own script scales to the converged plasma energy", "program": "dft", "known_error": "In our tests it gave 0.35 to 1.6 times the measured resistivities of 37 compounds, and typically 0.85 times."}, "notes": ["The mesh of phonons stands for a supercell 13 Å wide. The electrons' smearing of 0.4 eV, with which the phonons were calculated, can hide a weak charge-density wave. For the sums over the Fermi surface, the phonons and their coupling were interpolated onto a much denser mesh.", "The resistivity that is given without an axis is the inverse of the conductivity's mean over directions, the mean free path is a mean too, and the plasma energy a root mean square.", "Spin–orbit coupling is left out, which may matter with Ta.", "In our tests on 20 superconductors, λ in r²SCAN was typically 1.5 times the value inferred from experiment."], "caution": "Some of these results are doubtful; see the notes after them.", "values": {"resistivity_300K_microohm_cm": 12, "resistivity_by_axis_300K_microohm_cm": {"a": 6.6, "b": 19, "c": 20}, "resistivity_rise_300K_percent_per_K": 0.48, "resistivity_77K_microohm_cm": 0.79, "resistivity_of_8nm_wire_along_best_of_three_axes_300K_microohm_cm": 13, "current_weighted_mean_free_path_300K_nm": 9.9, "drude_lifetime_300K_fs": 17, "electronic_thermal_conductivity_by_wiedemann_franz_300K_W_per_m_K": 62, "plasma_energy_eV": 5.0, "plasma_energy_by_axis_eV": {"a": 6.7, "b": 4.0, "c": 3.8}, "root_mean_square_fermi_speed_1e6_m_per_s": 0.53, "states_of_both_spins_at_fermi_level_per_eV_per_atom": 0.37, "electron_phonon_coupling_lambda": 0.3, "transport_electron_phonon_coupling": 0.32, "phonon_energy_below_which_half_of_the_transport_coupling_lies_meV": 36, "phonon_energy_below_which_half_of_the_resistivity_at_77K_lies_meV": 20}, "structure": {"cell": {"a": 3.085, "b": 3.274, "c": 8.609}, "sites": [["Ti", "2a", 0, 0, 0], ["Ta", "2b", 0.5, 0, 0.2909], ["B", "2a", 0, 0, 0.7023], ["B", "2b", 0.5, 0, 0.5853]], "relaxed_in": "r²SCAN", "starting_structure": "a calculated one from the Open Quantum Materials Database"}, "ground_state": {"method": "r²SCAN", "program": "dft", "energy_above_hull_meV_per_atom": 0, "magnetic_order": "none"}, "notes_on_the_results": {"notes": ["In μΩ cm, the resistivity is 1207 times the transport coupling, λ_tr, over the square of the plasma energy in eV, times 0.78 for how fully 300 K excites the phonons, and times 0.97 for the rest: the current favours the states that scatter least, and the bands change within kT of the Fermi level. The rise with temperature and the value at 77 K are by Ziman's formula, which at 77 K lay 10 to 80% above the full Boltzmann equation in our tests.", "The wire is a square one along a, the best of three directions at right angles, whose walls scatter every electron diffusely. Wires in other directions may differ: in our two tests on cubic metals, they gave up to 7% more in NiAl, and about twice as much in ReO₃.", "The mean free path isn't scaled to the converged plasma energy, and its convergence with the mesh for the Fermi surface wasn't checked. With an eighth of the points on the mesh for the Fermi surface, the resistivity comes out within 1%, and the wire's differs by under 1%. The full mesh's density of states is within 3% of the converged one. The phonons' own mesh wasn't refined. At q = (0, 0.5, 0.5), q = (0.5, 0, 0) and q = (0.5, 0, 1) in the reciprocal axes of the cell that is given, where a distortion would double the primitive cell, the phonons are merely interpolated, so an instability there could be missed."]}, "run_times": {"this_property": ["r²SCAN single point (4 atoms, 200 k-points): 6 s on 4 vCPUs (Intel Xeon).", "r²SCAN relaxation (4 atoms, 864 k-points, 4 steps): 19 s on 4 vCPUs (Intel Xeon).", "r²SCAN relaxation (4 atoms, 4,800 k-points, 4 steps): 14 s on 16 vCPUs (Intel Xeon).", "r²SCAN DFPT electron–phonon coupling with its ground state, Boltzmann resistivity and Eliashberg equations (4 atoms, 972 k-points, 36-point q-mesh, 18,432-point fine k- and q-mesh): 16 min on 60 vCPUs (Intel Xeon).", "Together these used 16 vCPU-hours."]}}